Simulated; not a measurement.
{"formula": "YTe2", "space_group": "P4/nmm", "property": "surface energy and work function", "of": {"face": "(1 0 0)", "termination": "YTe2, with YTe2 at 2.21 Å beneath it as cut"}, "method": {"name": "r²SCAN+rVV10 on a slab", "program": "dft", "known_error": "In our r²SCAN tests, work functions were 0.2 eV too low on average and up to 0.7 (37 faces of 16 crystals), and five elements' mean surface energies within 21% of measurement; compounds' are untested."}, "notes": ["The surface stress is rough: in our test on one face of a metal, it went from 0.8 to 1.9 N/m with the mesh and the thickness.", "The cut breaks 15.3 Y–Te (3.25 to 3.26 Å) and 5.1 Te–Te (3.13 Å) bonds per nm², for the two new faces together.", "The slab is bare and stoichiometric. A learned potential (PET-OMat) chose its cut and starting positions, from which r²SCAN+rVV10 relaxed it, with its middle held. A reconstruction may have been missed, and no other thickness was tried.", "The values leave out spin–orbit coupling.", "The remaining notes are on the crystal's structure and ground state.", "A real form can lie above another if it is made at high pressure or temperature. DFT can also misrank two forms, as r²SCAN puts rutile above anatase, and hcp Co above bcc."], "values": {"surface_energy_J_per_m2": 0.57, "work_function_eV": 5.43, "tensile_surface_stress_averaged_over_directions_N_per_m": 0.8, "outer_atoms_move_out_from_slab_middle_A": {"Y": -0.41, "Te": {"least": -0.06, "greatest": 0.54}}}, "structure": {"origin_choice": 2, "cell": {"a": 4.429, "c": 8.847}, "sites": [["Y", "2c", 0.25, 0.25, 0.271], ["Te", "2a", 0.75, 0.25, 0], ["Te", "2c", 0.25, 0.25, 0.6286]], "relaxed_in": "r²SCAN+rVV10", "starting_structure": "a calculated one from the Materials Project", "slab": {"atoms": 24, "thickness_A": 17.7, "surface_cell": {"a": 4.43, "b": 8.85, "gamma": 90.0}}}, "ground_state": {"method": "r²SCAN+rVV10", "program": "dft", "energy_above_hull_meV_per_atom": 40, "magnetic_order": "none"}, "notes_on_the_results": {"notes": ["Another cut of this face gives 0.65 J/m².", "The remaining notes are on the crystal's structure and ground state.", "Another structure of this formula, one from Alexandria in space group Immm, lies 19 meV per atom below the crystal."]}, "run_times": {"this_property": ["The learned potential PET-OMat, first guess at the structure, which DFT may not use (6 atoms): 11 s on 4 vCPUs (Intel Xeon).", "The learned potential PET-OMat, screening and relaxations of candidate slabs, 3 runs (at most 112 atoms): from 30 s (1 face) to 2.9 min (12 faces) on 16 vCPUs (AMD EPYC), summing to 4.2 min.", "r²SCAN+rVV10 relaxation in a fixed cell, 5 runs (cell with vacuum): from 12 s (12 atoms, 81 k-points, 4 steps) to 2.1 min (48 atoms, 20 k-points, 6 steps) on 16 vCPUs (AMD EPYC), summing to 4.5 min.", "r²SCAN+rVV10 single point, 10 runs: from 7 s (6 atoms, 1,352 k-points) to 1.9 min (48 atoms, 42 k-points, cell with vacuum) on 16 vCPUs (AMD EPYC), summing to 5.5 min.", "r²SCAN+rVV10 single point with band energies (48 atoms, 42 k-points, bands at 17 k-points, cell with vacuum): 2.9 min on 16 vCPUs (AMD EPYC).", "Together these used 4.6 vCPU-hours.", "These runs were for 5 cuts of its faces together."]}}